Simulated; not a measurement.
{"formula": "SrPtAgAl5", "space_group": "Imm2", "property": "Bader charges", "method": {"name": "r²SCAN, with Bader's analysis of the density", "program": "our DFT code", "known_error": "In our tests on over 100 crystals, our DFT code's and VASP's mean charges of an element differed by 0.01 e in the median, and by about 0.3 e at most, in perchlorates, where our DFT code's match a calculation with all the electrons."}, "notes": ["Sites are numbered by element in the order of the structure's list, and are given only where an element's atoms differ by 0.05 e or more.", "A Bader charge is not an oxidation state: in a salt it's usually smaller, and in an alloy it also counts how the atoms share the space.", "Our own script averages the atoms' charges, and gives any maximum of the density on a bond between two like atoms of a non-metal or metalloid to those atoms.", "Electrons between the atoms, as in an electride, count as an atom's unless the density has a maximum there.", "The values leave out spin–orbit coupling."], "values": {"mean_charges_e": {"Sr": 1.37, "Pt": -4.18, "Ag": -2.59, "Al": 1.08}, "charges_of_unlike_sites_e": {"Al1": 1.14, "Al2": 1.24, "Al3": 0.89}, "mean_basin_volumes_Å3": {"Sr": 18.9, "Pt": 38.9, "Ag": 31.6, "Al": 13.0}}, "structure": {"cell": {"a": 4.139, "b": 7.432, "c": 10.04}, "sites": [["Sr", "2a", 0, 0, 0], ["Pt", "2b", 0, 0.5, 0.2409], ["Ag", "2b", 0, 0.5, 0.7538], ["Al", "2b", 0, 0.5, 0.0009], ["Al", "4d", 0, 0.1806, 0.6547], ["Al", "4d", 0, 0.1938, 0.3545]], "relaxed_in": "r²SCAN", "starting_structure": "a calculated one from the Open Quantum Materials Database"}, "ground_state": {"method": "r²SCAN", "program": "our DFT code", "energy_above_hull_meV_per_atom": 31, "magnetic_order": "none"}, "run_times": {"this_property": ["Our DFT code, r²SCAN single point with Bader charges (8 atoms, 576 k-points): 47 s on 4 vCPUs (AMD EPYC)."]}}